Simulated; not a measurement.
{"formula": "Sr2SiO4", "space_group": "Pnma", "property": "Seebeck coefficient against doping and temperature", "of": {"carriers": "holes"}, "method": {"name": "Boltzmann equation at a constant relaxation time, on r²SCAN's bands with spin–orbit coupling", "program": "The DFT code and BoltzTraP2 26.3.1", "known_error": "In our only tests with gaps over 1 eV in r²SCAN, on three oxides and TiCoSb, whose gaps reach 2.2 eV, it fell short of all 14 measured coefficients, typically by a third. Our checks add no k-points between the lines that a note describes, so a value can occasionally be off by several times what they show, above all where many bands cross near an edge, as in a supercell."}, "notes": ["Each mass is that of one parabolic band with as many holes and the same conductivity or Seebeck coefficient.", "The values without an axis are for grains of all orientations side by side.", "While one sign of carrier conducts, the coefficient depends on how the relaxation time changes with energy, and not on its length. The second set of values has scattering in proportion to the density of states, which in doped crystals missed measurements by more, nearly always falling short, and sometimes had the wrong sign.", "Doping only moves the Fermi level in the static crystal's bands, which is crude at 10²¹ per cm³. Phonon drag and polarons are left out, and whether the crystal can be so doped or so heated isn't calculated.", "The remaining notes are on the crystal's structure and ground state.", "A real form can lie above another if it is made at high pressure or temperature. DFT can also misrank two forms, as r²SCAN puts rutile above anatase, and hcp Co above bcc.", "The gap in r²SCAN is typically 20 to 30% too narrow, by our tests."], "caution": "Some of these results are doubtful; see the notes after them.", "structure": {"cell": {"a": 7.075, "b": 5.603, "c": 9.818}, "sites": [["Sr", "4c", 0.0036, 0.25, 0.1964], ["Sr", "4c", 0.3449, 0.25, 0.925], ["Si", "4c", 0.2788, 0.25, 0.5796], ["O", "4c", 0.0072, 0.25, 0.9262], ["O", "4c", 0.1838, 0.25, 0.4263], ["O", "8d", 0.1986, 0.0121, 0.6553]], "relaxed_in": "r²SCAN", "starting_structure": "a calculated one from the Materials Project"}, "values": {"net_doping_per_cm3": [1e+18, 1e+19, 1e+20, 1e+21], "seebeck_coefficient_microvolt_per_K": {"300 K": [655, 458, 270, 132], "600 K": [778, 579, 383, 198], "900 K": [828, 629, 432, 238]}, "seebeck_coefficient_with_scattering_by_density_of_states_microvolt_per_K": {"300 K": [566, 368, 177, 35], "600 K": [680, 482, 286, 112], "900 K": [748, 550, 353, 166]}, "seebeck_coefficient_by_axis_microvolt_per_K": {"a": {"300 K": [676, 479, 295, 159], "600 K": [801, 603, 406, 216], "900 K": [840, 641, 443, 246]}, "b": {"300 K": [632, 435, 245, 100], "600 K": [749, 550, 354, 174], "900 K": [813, 615, 417, 228]}, "c": {"300 K": [672, 475, 286, 136], "600 K": [782, 584, 387, 198], "900 K": [827, 629, 431, 235]}}, "conductivity_over_relaxation_time_1e18_per_ohm_m_s": {"300 K": [0.0098, 0.098, 0.95, 8.0], "600 K": [0.007, 0.07, 0.69, 6.3], "900 K": [0.0053, 0.053, 0.53, 4.9]}, "conductivity_over_relaxation_time_by_axis_1e18_per_ohm_m_s": {"a": {"300 K": [0.0093, 0.093, 0.92, 9.1], "600 K": [0.0082, 0.082, 0.82, 7.9], "900 K": [0.0067, 0.067, 0.67, 6.4]}, "b": {"300 K": [0.013, 0.13, 1.3, 8.6], "600 K": [0.0076, 0.076, 0.74, 6.1], "900 K": [0.0051, 0.051, 0.51, 4.6]}, "c": {"300 K": [0.0067, 0.067, 0.67, 6.2], "600 K": [0.0053, 0.053, 0.52, 4.8], "900 K": [0.004, 0.04, 0.4, 3.7]}}, "fermi_level_below_the_valence_band_top_eV": {"300 K": [-0.13, -0.07, 0.0, 0.08], "600 K": [-0.33, -0.21, -0.09, 0.04], "900 K": [-0.57, -0.39, -0.21, -0.02]}, "conductivity_mass_in_electron_masses": {"300 K": [2.9, 2.9, 3.0, 3.5], "600 K": [4.0, 4.0, 4.1, 4.5], "900 K": [5.3, 5.3, 5.4, 5.7]}, "seebeck_mass_in_electron_masses": {"300 K": [3.5, 3.5, 3.7, 5.1], "600 K": [4.5, 4.5, 4.6, 4.7], "900 K": [4.4, 4.4, 4.4, 4.4]}, "highest_power_factor_over_relaxation_time_1e10_W_per_m_K2_s": {"300 K": 14, "600 K": 25, "900 K": 28}, "doping_at_that_power_factor_per_cm3": {"300 K": 1e+21, "600 K": 1e+21, "900 K": 1e+21}, "seebeck_coefficient_at_that_power_factor_microvolt_per_K": {"300 K": 132, "600 K": 198, "900 K": 238}, "gap_of_these_bands_eV": 5.33}, "ground_state": {"method": "r²SCAN", "program": "dft", "energy_above_hull_meV_per_atom": 6, "magnetic_order": "none"}, "notes_on_the_results": {"notes": ["The bands have a gap of 5.33 eV, against a gap of 5.33 eV without spin–orbit coupling.", "Within 0.3 eV of their top, the valence bands have maxima at Γ (one valley), at the zone-boundary point k = (0, 0.5, 0.5) (one valley, shared by 2 bands, 0.09 eV lower), at Γ (one valley, 0.10 eV lower), at the zone-boundary point k = (0.5, 0, 0) (one valley, 0.13 eV lower) and further off at other points. Here k is in the reciprocal axes of the conventional cell. Valleys with a barrier of under 15 meV between them count as one. Where two bands cross, the interpolation can make the crossing look like a valley.", "The sums count the calculated bands' states within 1.2 eV of the band edges, with BoltzTraP2's limit on the Fermi function's argument (fd._FD_XMAX) set to 60. For the second set, our script finds the mean squared velocity at each energy in bins of 0.005 meV, on up to eight randomly shifted k-meshes.", "BoltzTraP2 interpolated the bands from 289 k-points that symmetry leaves distinct, and misses further points near the edges by about 1 meV. The crystal's lattice planes lie up to 9.8 Å apart, so each k-point near a band edge was put on a line of 12 across the zone, at right angles to those planes. As a check, the sums were repeated with lines of half as many, and with a Fourier series that is smoother from one line to the next, each time with other random shifts. That changes the given tables of Seebeck coefficients and conductivities by 4% or less, with a coefficient's size taken as at least 86 μV/K and at most 500.", "The highest power factor is sought among the dopings of 10¹⁷ to 10²¹ per cm³ that give the coefficient the carriers' own sign, and leave the Fermi level within 0.5 eV of the gap. At 300, 600 and 900 K it is still rising at one of those limits.", "The remaining notes are on the crystal's structure and ground state.", "The crystal lies 6 meV per atom above another structure of this formula, one from the Materials Project in space group P2_1/c."]}, "run_times": {"this_property": ["r²SCAN+SOC single point with band energies, 4 runs (28 atoms, 24 k-points): from 31 s (bands at 25 k-points) to 9.7 min (bands at 198 k-points) on 16 vCPUs, summing to 12 min.", "BoltzTraP2, band interpolation and Boltzmann transport, 3 runs (28 atoms, 20 bands): from 39 s to 43 s (both of those: 289 irreducible k-points) on 4 vCPUs (AMD EPYC), summing to 2.0 min.", "BoltzTraP2, band interpolation and search for valleys (28 atoms, 20 bands, 97 irreducible k-points): 3 s on 4 vCPUs (Intel Xeon).", "Together these used 3.3 vCPU-hours."]}}